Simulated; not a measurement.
{"formula": "Li4Y3NpSe8", "space_group": "R-3m", "property": "refractive index and optical absorption", "method": {"name": "r²SCAN by independent particles, moved to HSE06's gap, without excitons, local fields, phonons or spin–orbit coupling", "program": "dft", "known_error": "In our test on PbTe, whose gap spin–orbit coupling nearly closes, this method falsely made it a solar cell of 28% efficiency."}, "notes": ["In a magnet one shift for all transitions is crude, and those within an ion's own shell, which colour many such crystals, are missing. With Np, spin–orbit coupling could lower the edge by anything from almost nothing to about 1.2 eV, and no value from this spectrum is corrected for that. If p, d or f levels of Np form a band edge, spin–orbit coupling mixes them, which can brighten a weak or forbidden transition, though not one that parity forbids, and can shrink the spread between polarisations. r²SCAN misplaces the f levels of Np, so the transitions from or to them are unreliable.", "Spin–orbit coupling, which is left out, splits a partly filled f shell, and may change the gap and this spectrum markedly.", "The onsets share the error of HSE06's gap. We have no test on such magnets, and in our tests on four magnetic dioxides of actinides HSE06 missed the measured gap by 0.3 eV on average.", "The remaining notes are on the crystal's structure and ground state.", "A partly filled 5f shell has several states in r²SCAN, and a calculation can end in one that is up to 0.1 eV per atom above the lowest, with another gap and another ranking of the magnetic orders.", "The ground state's moments on neptunium are the spins alone, without the orbital moments that spin–orbit coupling brings. The real moments on neptunium, and their order, may be quite different, or they may vanish.", "r²SCAN puts the filled 5f levels of neptunium too high and the empty ones too low, so the real gap may be much wider than r²SCAN's.", "With spin–orbit coupling a gap in r²SCAN is usually too narrow, so it needn't be nearer the real one than the gap without.", "r²SCAN can choose the wrong magnetic order, or give one to a crystal that really has none."], "caution": "Some of these results are doubtful; see the notes after them.", "values": {"refractive_index_at_long_wavelengths": 2.46, "electronic_permittivity": 6.06, "refractive_index_at_589_nm": 2.71, "refractive_index_at_589_nm_by_polarisation": {"across c": 2.8, "along c": 2.53}, "birefringence_at_long_wavelengths": 0.178, "birefringence_at_589_nm": 0.327, "abbe_number": null, "onset_of_direct_absorption_at_1_per_μm_eV": 1.86, "onset_above_band_gap_eV": 0.06, "onset_of_direct_absorption_at_10_per_μm_eV": 3.9, "direct_absorption_at_589_nm_per_μm": 2.7, "efficiency_of_an_ideal_solar_cell_0.5_μm_thick_by_direct_absorption_percent": 24.2}, "structure": {"cell": {"a": 8.195, "c": 19.463}, "sites": [["Li", "3a", 0, 0, 0], ["Li", "9e", 0.5, 0, 0], ["Y", "9d", 0.5, 0, 0.5], ["Np", "3b", 0, 0, 0.5], ["Se", "6c", 0, 0, 0.2504], ["Se", "18h", 0.1635, 0.8365, 0.0822]], "relaxed_in": "r²SCAN", "starting_structure": "a calculated one from the Alexandria database"}, "ground_state": {"method": "r²SCAN", "program": "dft", "energy_above_hull_meV_per_atom": 6, "magnetic_order": "antiferromagnetic"}, "notes_on_the_results": {"notes": ["Spin–orbit coupling takes much of r²SCAN's gap, so this spectrum, which lacks it, may be far from the real one.", "Every transition is moved up by 0.79 eV, which makes the least direct gap 1.80 eV, as in HSE06. That is also its band gap. The calculated cell, of 32 atoms, is nearly 8 copies of a smaller one, whose bands it folds together, so the least direct gap here may be an indirect gap of that smaller cell.", "The transition across r²SCAN's least direct gap is weak: its Kane energy 2|p|²/m is 0.12 eV, as a mean over polarisations (0.17 across c and 0.03 along c). Several states lie at each end, and the Kane energy is summed over those at one end. The first transition at that point whose mean Kane energy is 1 eV or more lies 2.11 eV higher.", "Some polarisation reaches 1 per μm at 1.82 eV, and at 2.17 eV all of them do, a spread of 0.36 eV. By axis, it is first reached at 1.84 eV across c and 2.13 eV along c.", "Up to 9 eV, the mean ε₂, smoothed by 0.1 eV, has peaks of 1.3 at 2.8 eV, 8.7 at 4.5 eV and 9.3 at 7.6 eV.", "Light of 589 nm lies above the direct gap, so the index there is the real part of a complex one, which we haven't tested and which can change fast with the wavelength. The mean index rises by 0.0050 from 656 to 486 nm, for an Abbe number of 339.5, which doesn't count, since the crystal absorbs at or near those wavelengths.", "Sunlight (AM1.5G) offers 19.6 mA/cm² above the band gap of 1.80 eV, of which a film 500 nm thick on a mirror, with no reflection at its front, absorbs 17.5. With only the radiative loss of a perfect absorber with that gap, a film's efficiency would be 24.2%.", "The order of its spins splits polarisations that the given structure makes alike, so the spread of the onsets is unsure, and the birefringence may owe something to that order.", "The remaining notes are on the crystal's structure and ground state.", "The ground state's band edges weren't searched for again with spin–orbit coupling, so its gap with that may be too wide."]}, "run_times": {"this_property": ["HSE06 single point with band energies, 2 runs (32 atoms, 15 k-points, bands at 5 k-points, spin-polarised): 21 to 25 min each on 32 vCPUs (Intel Xeon).", "PBEsol+U single point, 2 runs (32 atoms, 4 k-points, spin-polarised): 28 to 84 s each on 4 vCPUs (Intel Xeon).", "PBEsol+U search for the lowest filling of the orbitals (32 atoms, 4 k-points, spin-polarised, light settings): 5.9 min on 4 vCPUs (Intel Xeon).", "r²SCAN single point with independent-particle optics, 2 runs (32 atoms, 64 k-points, spin-polarised): 4.8 min (1 k-point for the optics, 101 empty bands) and 3.6 h (193 empty bands, k·p interpolation between the k-points) on 16 vCPUs (Intel Xeon).", "Together these used 84 vCPU-hours."]}}